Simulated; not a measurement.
{"material": "ZrO2 with Ga on 6.25% of the cation sites and compensating vacancies on 1.56% of the O sites, as a (111) film at +2% biaxial strain", "wanted": "its permittivity, stiffness and piezoelectric constants", "series": ["Fluorite oxides with 2 Ga on cation sites and 1 anion vacancy, in a cell of 32 formula units, as a (111) film at +2% strain: the host changes", "ZrO2 with 2 X on cation sites and 1 anion vacancy, in a cell of 32 formula units, as a (111) film at +2% strain: the element X changes", "ZrO2 with 2 Ga on cation sites and 1 anion vacancy, in a cell of 32 formula units, as a (111) film: the strain changes", "ZrO2 with 2n Ga on cation sites and n anion vacancies, in a cell of 32 formula units, as a (111) film at +2% strain: the number n changes"], "method": "Plane-wave PAW DFT in our DFT code, at 0 K, in a neutral periodic cell of 32 formula units, Zr30Ga2O63, with a smooth cutoff centred at 570 eV (510 in HSE06). Structures were searched with the learned potential PET-MAD, and relaxed on the forces of r²SCAN+rVV10. The cations are in one fixed quasi-random arrangement. Vacancies and guest anions are on the lowest sites that a search of each stress-free phase found. The search for the tetragonal phase leans against forms in which Hf and Zr lose their eighth bond, so such a form can lie lower. The film is a bulk cell with no surfaces, whose plane is held at this strain from the same composition's stress-free polar phase (positive is tensile). It can stretch and shear out of that plane. The other phases are clamped to that plane, each in the lowest of the orientations that fit it best. One that wasn't found may last in an orientation that fits less well. Values in r²SCAN, PBEsol and LDA are each relaxed again in that functional, on its own lattice. Gaps are between the last filled and the first empty level on four k-points that include Γ, after a search for lower electronic states, and HSE06's are on the r²SCAN+rVV10 structures. Optical permittivities and Born charges are by perturbation theory, on k-points that our DFT code refines. The ions' harmonic response, the stiffness and the Berry phases are by finite differences on the k-point (¼, ¼, ¼).", "definitions": "Permittivities are relative and at fixed strain, stiffnesses are at fixed field, and piezoelectric constants are the proper ones. All are those of one domain, with no part from moving walls, hopping defects or a change of phase. Axes 1, 2 and 3 are x, y and z, which lie along or near each cell's a, b and c. In the polar phase a is the long axis, and c points along the polarisation as counted from the fluorite structure. The tetragonal phase has a cell like the fluorite's, and its fourfold axis is that of its largest shift, which is usually a. d33f is along the normal of the film, with the plane across it clamped. A mean is a third of the trace. Stiffnesses are the slopes of the stress in the strained state, and C13 is that of σ3. The effective polar frequency is that at which one vibration with all the Born charges' strength would give the ions' part of the permittivity. The shifts are means along axis 3, for a field or a strain along it, and linearity is tested only there. Coordinations are Hoppe's effective ones.", "known_errors": ["Mean errors of r²SCAN+rVV10 against measurements at room temperature, with marks that were set beforehand: monoclinic and polar fluorites' static permittivity, 17% on 4 values (mark 25%); bulk yttria-stabilised zirconia's static permittivity, 21% on 4 values (mark 20%) and 44% on 1 change with doping, which misses; doped tetragonal and cubic films' static permittivity, 41% on 6 values (mark 25%), which misses; yttria-stabilised zirconia's optical permittivity, 9% on 1 value (mark 10%).", "For HfO2 and its alloys alone, the sizes were off by these amounts: static permittivity −31 to +145% (8 values).", "For ZrO2 and its alloys alone, the sizes were off by these amounts: static permittivity −11 to +27% (6 values); optical permittivity +9% (1 value).", "Laboratories differ by up to about half on these permittivities. Stiffnesses, piezoelectric constants, strained films and uncompensated vacancies weren't checked against measurements.", "Against denser k-meshes, in one or two doped cells, the semilocal permittivities, stiffnesses and e33 moved by 0.2% at most, and the shears' e by under 2%, but the one k-point splits tetragonal HfO2's two equal principal values by up to 6%.", "In 16 polar cells VASP, along our DFT code's patterns of shifts, differed on average by 2.9% in the ions' part of ε33, 3.7% in e33 and 0.6% in C33.", "In 3 doped hafnias, the standard deviation between two or three quasi-random arrangements was 0 to 2% in the monoclinic phase's mean static permittivity, 1 to 5% in the polar one's, 18 to 39% in the tetragonal one's and 7 to 43% in e33.", "In 5 doped zirconias, the standard deviation between two or three quasi-random arrangements was 0 to 1% in the monoclinic phase's mean static permittivity, 1 to 10% in the polar one's, 2 to 7% in the tetragonal one's and 3 to 32% in e33."], "doubts": ["Some of these results are doubtful; see the notes after them."], "phases": {"polar orthorhombic (Pca2₁)": {"mean_static_permittivity": {"r²SCAN+rVV10": 30.7, "r²SCAN": 31.7, "PBEsol": 32.6, "LDA": 30.7}, "static_permittivity_normal_to_the_film": {"r²SCAN+rVV10": 33.5, "r²SCAN": 34.4, "PBEsol": 36.0, "LDA": 34.1}, "static_permittivity_11_22_33": {"r²SCAN+rVV10": [21.4, 31.5, 39.1], "r²SCAN": [21.6, 32.9, 40.5], "PBEsol": [22.8, 33.7, 41.3], "LDA": [21.7, 30.8, 39.7]}, "mean_optical_permittivity": {"r²SCAN+rVV10": 4.96, "r²SCAN": 4.93, "PBEsol": 5.42, "LDA": 5.41}, "e33_C_per_m2": {"r²SCAN+rVV10": -1.38, "r²SCAN": -1.7, "PBEsol": -1.48, "LDA": -1.29}, "e31_C_per_m2": {"r²SCAN+rVV10": -2.24, "r²SCAN": -3.2, "PBEsol": -2.34, "LDA": -0.94}, "e32_C_per_m2": {"r²SCAN+rVV10": -2.5, "r²SCAN": -3.06, "PBEsol": -2.67, "LDA": -2.14}, "e15_C_per_m2": {"r²SCAN+rVV10": -0.28, "r²SCAN": -0.4, "PBEsol": -0.3, "LDA": -0.1}, "e24_C_per_m2": {"r²SCAN+rVV10": 1.05, "r²SCAN": 0.98, "PBEsol": 1.08, "LDA": 1.2}, "d33f_pm_per_V": {"r²SCAN+rVV10": 2.51, "r²SCAN": 3.33, "PBEsol": 3.19, "LDA": 3.86}, "C11_C22_C33_GPa": {"r²SCAN+rVV10": [258, 345, 370], "r²SCAN": [213, 313, 358], "PBEsol": [254, 328, 355], "LDA": [300, 362, 378]}, "C23_C13_C12_GPa": {"r²SCAN+rVV10": [114, 72, 85], "r²SCAN": [97, 50, 49], "PBEsol": [109, 73, 83], "LDA": [124, 96, 116]}, "C44_C55_C66_GPa": {"r²SCAN+rVV10": [67, 28, 80], "r²SCAN": [66, -19, 70], "PBEsol": [63, 23, 78], "LDA": [65, 41, 90]}, "gap_eV": {"r²SCAN+rVV10": 3.96, "r²SCAN": 4.02, "PBEsol": 3.54, "LDA": 3.53, "HSE06": 5.09}, "lattice_constants_A": {"r²SCAN+rVV10": [5.309, 5.083, 5.1], "r²SCAN": [5.325, 5.098, 5.111], "PBEsol": [5.294, 5.073, 5.088], "LDA": [5.243, 5.038, 5.049]}, "what_explains_them_in_r²SCAN+rVV10": {"angles_deg": [91.7, 91.5, 91.4], "volume_per_cation_site_A3": 34.37, "density_g_per_cm3": 5.863, "by_element": {"Ga": {"coordination": 5.0, "bond_A": 1.97, "bader_charge_e": 2.0, "mean_born_charge_e": 3.49, "shift_against_O_pm_per_MV_per_cm": 1.05, "shift_against_O_pm_per_percent_of_strain": -1.18}, "Zr": {"coordination": 6.4, "bond_A": 2.142, "bader_charge_e": 2.69, "mean_born_charge_e": 5.33, "shift_against_O_pm_per_MV_per_cm": 1.54, "shift_against_O_pm_per_percent_of_strain": -1.01}, "O": {"coordination": 3.2, "bond_A": 2.132, "bader_charge_e": -1.34, "mean_born_charge_e": -2.65}}, "mean_stress_in_the_plane_GPa": 4.6, "anions'_mean_polar_shift_A": 0.216, "vacancies'_and_guest_anions'_sites": [{"what": "anion vacancy", "bonded_sites": ["Ga", "Zr", "Zr"], "nearest_dopant_A": 2.2}], "effective_polar_frequency_per_cm": 263, "ions'_part_of_the_permittivity_33": {"linear": 34.1, "between fields of ±1 MV/cm": 34.2}, "with_the_ions_clamped": {"e33_C_per_m2": 0.55, "C33_GPa": 418}, "ions'_part_of_e33_C_per_m2": {"linear": -1.92, "between strains of ±0.5%": -1.93}}}, "tetragonal (P4₂/nmc)": {"orientation": "It has its fourfold axis at about 55° to the film's normal.", "mean_static_permittivity": {"r²SCAN+rVV10": 66.5, "r²SCAN": 43.7, "PBEsol": 50.6, "LDA": 42.4}, "static_permittivity_normal_to_the_film": {"r²SCAN+rVV10": 35.8, "r²SCAN": 34.8, "PBEsol": 36.0, "LDA": 33.1}, "static_permittivity's_principal_values": {"r²SCAN+rVV10": [19.5, 47.5, 132.6], "r²SCAN": [19.1, 45.3, 66.8], "PBEsol": [20.6, 48.9, 82.3], "LDA": [21.1, 45.7, 60.3]}, "mean_optical_permittivity": {"r²SCAN+rVV10": 4.97, "r²SCAN": 4.94, "PBEsol": 5.42, "LDA": 5.44}, "gap_eV": {"r²SCAN+rVV10": 4.34, "r²SCAN": 4.37, "PBEsol": 3.88, "LDA": 3.94, "HSE06": 5.46}, "lattice_constants_A": {"r²SCAN+rVV10": [5.244, 5.103, 5.104], "r²SCAN": [5.263, 5.112, 5.118], "PBEsol": [5.225, 5.093, 5.094], "LDA": [5.163, 5.065, 5.055]}, "share_of_Hf_and_Zr_with_eight_bonds_of_those_that_vacancies_allow": {"r²SCAN+rVV10": 0.61, "r²SCAN": 0.53, "PBEsol": 0.57, "LDA": 0.69}, "what_explains_them_in_r²SCAN+rVV10": {"angles_deg": [91.4, 92.2, 91.9], "volume_per_cation_site_A3": 34.09, "density_g_per_cm3": 5.912, "by_element": {"Ga": {"coordination": 4.1, "bond_A": 1.903, "bader_charge_e": 1.98, "mean_born_charge_e": 3.3, "shift_against_O_pm_per_MV_per_cm": 0.78}, "Zr": {"coordination": 6.3, "bond_A": 2.14, "bader_charge_e": 2.69, "mean_born_charge_e": 5.35, "shift_against_O_pm_per_MV_per_cm": 2.78}, "O": {"coordination": 3.1, "bond_A": 2.122, "bader_charge_e": -1.34, "mean_born_charge_e": -2.65}}, "mean_stress_in_the_plane_GPa": 3.4, "anions'_mean_tetragonal_shift_along_a_b_c_A": [0.31, 0.0, 0.04], "vacancies'_and_guest_anions'_sites": [{"what": "anion vacancy", "bonded_sites": ["Ga", "Zr", "Zr", "Zr"], "nearest_dopant_A": 2.4}], "effective_polar_frequency_per_cm": 170, "ions'_part_of_the_permittivity_33": {"linear": 104.3, "between fields of ±1 MV/cm": 61.9}}}, "monoclinic (P2₁/c)": {"orientation": "It has its long axis (when stress-free) at about 55° to the film's normal, its twofold axis at about 55° to the film's normal and the normal within its obtuse angle.", "mean_static_permittivity": {"r²SCAN+rVV10": 35.1, "r²SCAN": 22.8, "PBEsol": 23.3, "LDA": 21.6}, "static_permittivity_normal_to_the_film": {"r²SCAN+rVV10": 40.9, "r²SCAN": 22.9, "PBEsol": 23.7, "LDA": 21.9}, "static_permittivity's_principal_values": {"r²SCAN+rVV10": [21.5, 22.6, 61.2], "r²SCAN": [19.8, 22.4, 26.0], "PBEsol": [20.6, 22.9, 26.3], "LDA": [20.1, 21.6, 23.0]}, "mean_optical_permittivity": {"r²SCAN+rVV10": 4.97, "r²SCAN": 4.94, "PBEsol": 5.41, "LDA": 5.41}, "gap_eV": {"r²SCAN+rVV10": 4.08, "r²SCAN": 4.15, "PBEsol": 3.61, "LDA": 3.6, "HSE06": 5.22}, "lattice_constants_A": {"r²SCAN+rVV10": [5.137, 5.305, 4.973], "r²SCAN": [5.159, 5.315, 4.985], "PBEsol": [5.125, 5.301, 4.958], "LDA": [5.076, 5.263, 4.92]}, "what_explains_them_in_r²SCAN+rVV10": {"angles_deg": [90.5, 95.1, 90.8], "volume_per_cation_site_A3": 33.74, "density_g_per_cm3": 5.973, "by_element": {"Ga": {"coordination": 5.1, "bond_A": 1.991, "bader_charge_e": 1.99, "mean_born_charge_e": 3.52, "shift_against_O_pm_per_MV_per_cm": 1.12}, "Zr": {"coordination": 6.6, "bond_A": 2.135, "bader_charge_e": 2.68, "mean_born_charge_e": 5.29, "shift_against_O_pm_per_MV_per_cm": 0.64}, "O": {"coordination": 3.3, "bond_A": 2.123, "bader_charge_e": -1.34, "mean_born_charge_e": -2.63}}, "mean_stress_in_the_plane_GPa": -2.0, "vacancies'_and_guest_anions'_sites": [{"what": "anion vacancy", "bonded_sites": ["Ga", "Zr", "Zr"], "nearest_dopant_A": 2.1}], "effective_polar_frequency_per_cm": 246, "ions'_part_of_the_permittivity_33": {"linear": 18.4, "between fields of ±1 MV/cm": 18.2}}}}, "changes": {"from": "ZrO2 with Ga on 6.25% of the cation sites and compensating vacancies on 1.56% of the O sites, as a (111) film at 0% biaxial strain", "the polar phase's static permittivity normal to the film": {"r²SCAN+rVV10": 3.7, "r²SCAN": 3.9, "PBEsol": 5.1, "LDA": 4.3, "methods_agree_on_the_sign": "yes"}, "the polar phase's e33, in C/m²": {"r²SCAN+rVV10": 0.03, "r²SCAN": -0.49, "PBEsol": -0.17, "LDA": 0.19, "methods_agree_on_the_sign": "no"}, "the polar phase's d33 with its plane clamped, in pm/V": {"r²SCAN+rVV10": 6.3, "r²SCAN": 8.01, "PBEsol": 6.63, "LDA": 5.92, "methods_agree_on_the_sign": "yes"}, "the tetragonal phase's static permittivity normal to the film, with its fourfold axis at about 55° to the film's normal": {"r²SCAN+rVV10": -5.0, "r²SCAN": -9.8, "PBEsol": -7.5, "LDA": -3.0, "methods_agree_on_the_sign": "yes"}}, "r²SCAN+rVV10_structure_of_the_polar_phase": {"cell_A": [[10.617, -0.139, -0.161], [-0.116, 10.165, -0.161], [-0.116, -0.139, 10.198]], "fractional_positions": {"Ga": "0.9946 0.9919 0.9891; 0.7742 0.5121 0.7355", "Zr": "0.9887 0.9895 0.4989; 0.0125 0.7608 0.7533; 0.0143 0.7603 0.2386; 0.9762 0.4896 0.9932; 0.9903 0.4932 0.4985; 0.0035 0.2483 0.7435; 0.0157 0.2533 0.2480; 0.7670 0.9948 0.7554; 0.7596 0.9866 0.2631; 0.7393 0.7539 0.9917; 0.7362 0.7567 0.5043; 0.7682 0.4950 0.2545; 0.7215 0.2792 0.9832; 0.7410 0.2666 0.5106; 0.4905 0.9902 0.0044; 0.4866 0.9898 0.5037; 0.5136 0.7523 0.7502; 0.5158 0.7507 0.2468; 0.4750 0.4898 0.0057; 0.4885 0.4910 0.5056; 0.5067 0.2505 0.7425; 0.5203 0.2562 0.2531; 0.2663 0.9930 0.7574; 0.2685 0.9946 0.2517; 0.2391 0.7557 0.0037; 0.2352 0.7579 0.5018; 0.2597 0.4973 0.7508; 0.2643 0.4897 0.2557; 0.2284 0.2514 0.0013; 0.2388 0.2583 0.5043", "O": "0.8625 0.8594 0.8702; 0.8886 0.8644 0.6235; 0.8597 0.8560 0.3728; 0.8969 0.8980 0.1188; 0.9284 0.6024 0.8276; 0.8216 0.5969 0.5737; 0.9355 0.5963 0.3257; 0.8230 0.6033 0.0863; 0.8348 0.3837 0.8633; 0.8951 0.3647 0.6206; 0.8643 0.3597 0.3717; 0.8797 0.3447 0.1144; 0.9167 0.1098 0.8637; 0.8341 0.1093 0.5996; 0.9270 0.0958 0.3287; 0.6124 0.8885 0.8756; 0.6387 0.8975 0.6243; 0.6131 0.8914 0.3746; 0.6475 0.8876 0.1236; 0.6800 0.6495 0.8199; 0.5694 0.6628 0.5727; 0.6813 0.6548 0.3268; 0.5696 0.6571 0.0722; 0.5829 0.3736 0.8866; 0.6441 0.4010 0.6380; 0.6161 0.3907 0.3821; 0.6322 0.3993 0.1280; 0.6723 0.1517 0.8269; 0.5771 0.1603 0.5749; 0.6858 0.1549 0.3353; 0.5990 0.1452 0.0890; 0.3622 0.8593 0.8781; 0.3881 0.8619 0.6286; 0.3614 0.8609 0.3776; 0.3975 0.8618 0.1275; 0.4272 0.5965 0.8317; 0.3220 0.5973 0.5781; 0.4336 0.5920 0.3289; 0.3178 0.5944 0.0849; 0.3395 0.3660 0.8794; 0.3883 0.3650 0.6290; 0.3649 0.3582 0.3794; 0.3859 0.3532 0.1292; 0.4283 0.0990 0.8401; 0.3310 0.1030 0.5895; 0.4357 0.0965 0.3321; 0.3263 0.0952 0.0799; 0.1108 0.8971 0.8854; 0.1387 0.8952 0.6277; 0.1099 0.8904 0.3770; 0.1533 0.8756 0.1355; 0.1778 0.6596 0.8264; 0.0723 0.6585 0.5794; 0.1801 0.6546 0.3265; 0.0673 0.6542 0.0704; 0.0925 0.3842 0.8728; 0.1387 0.3908 0.6235; 0.1158 0.3902 0.3751; 0.1337 0.3862 0.1243; 0.1727 0.1528 0.8247; 0.0760 0.1534 0.5767; 0.1813 0.1544 0.3300; 0.0673 0.1390 0.0831"}}, "notes_on_the_results": {"doubts": ["In r²SCAN the polar cell lies 27% of the way from the pure phase to the tetragonal phase, so its piezoelectric constants can be far from an undistorted one's.", "In every method the tetragonal cell has distorted with the cell's own period, and only 53 to 69% of the Hf and Zr that could have eight bonds keep them. That can halve its permittivity.", "The tetragonal phase's ions don't respond linearly to fields of ±1 MV/cm in r²SCAN+rVV10, so its linear values may hold only for much smaller ones.", "The methods disagree widely on the monoclinic phase's mean static permittivity: from 21.6 to 35.1."]}, "run_times": ["one phase's search with PET-MAD, and its r²SCAN+rVV10 relaxations in our DFT code, 3 runs (95 atoms): 657 to 851 s each on 4 vCPUs (AMD EPYC).", "one phase's search with PET-MAD, and its r²SCAN+rVV10 relaxations in our DFT code, 3 runs (95 atoms): 830 to 1,547 s each on 8 vCPUs (AMD EPYC).", "one phase's r²SCAN+rVV10 relaxations in our DFT code as a clamped film, with starts and steps from PET-MAD, 3 runs (95 atoms): 163 to 2,030 s each on 8 vCPUs (Intel Xeon).", "r²SCAN+rVV10 relaxations and responses to fields and strains, for 3 phases, in our DFT code (95 atoms): 2,577 s on 16 vCPUs (AMD EPYC).", "the phases relaxed again in r²SCAN, in our DFT code, with steps from PET-MAD (95 atoms): 182 s on 8 vCPUs (AMD EPYC).", "r²SCAN relaxations and responses to fields and strains, for 3 phases, in our DFT code (95 atoms): 1,816 s on 16 vCPUs (Intel Xeon).", "the phases relaxed again in PBEsol, in our DFT code, with steps from PET-MAD (95 atoms): 175 s on 8 vCPUs (AMD EPYC).", "PBEsol relaxations and responses to fields and strains, for 3 phases, in our DFT code (95 atoms): 1,678 s on 16 vCPUs (Intel Xeon).", "the phases relaxed again in LDA, in our DFT code, with steps from PET-MAD (95 atoms): 279 s on 8 vCPUs (Intel Xeon).", "LDA relaxations and responses to fields and strains, for 3 phases, in our DFT code (95 atoms): 642 s on 16 vCPUs (AMD EPYC).", "HSE06 single points in our DFT code, with a search for lower electronic states (95 atoms): 882 s on 16 vCPUs (Intel Xeon)."]}